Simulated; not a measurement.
{"series": "H that takes the H off one passivated site (at H101, a dangling bond on Ge, backed by three Ge) in a stack of GeO₂ on Ge(001), by that H", "what_changes": "that H", "about": "These values are gathered from the members' own records, and the series may have further members that aren't given here. A pair of members is compared in the methods that have both. The methods disagree on it if two put it in opposite orders, each by more than any stated margin, and it's otherwise too close to tell if one is within that margin. Signs are counted likewise. A percentage is null where the mean size is within the margin. Agreement between methods doesn't show that they're right.", "quantities": [{"quantity": "the barrier from the start, in eV", "methods_and_checks": ["Plane-wave PAW DFT, with waves that fade out about a cutoff of 510 eV and end at 561, the one k-point (¼, ¼, ¼) and 0.01 eV of Gaussian smearing. A learned potential proposed each route, and r²SCAN and HSE06 each relaxed its ends and its elastic band, unless a member's note says otherwise. The other hybrids are single points on HSE06's path, and the other functionals on r²SCAN's. Each member has its own lowest route, so the partner atoms can differ, as well as what the series changes. A route has a start and an end. Each is this route's own local minimum, with the reactants or the products side by side, and their lowest form can lie well under it. A site alone was relaxed once from the clean stack's structure, with no search for lower forms. Against 10 measured activation energies of H₂'s reaction with dangling bonds and of the H's loss, with zero-point terms, HSE06 was 0.35 eV off on average (16% of their size). That missed our marks, but beat predicting no change between like cases. The others' mean misses were: HISS 0.36 eV (17%), r²SCAN 0.39 eV (18%). At the Si and Ge of a channel, its barriers counted from H₂ in the gas were on average 0.33 eV too low (21%), and its energies to free an H atom 0.48 eV too high (18%). Some of the measured barriers count from H₂ dissolved in the oxide, which could move that first error by 0.1 eV (6%) either way. Those are all in Si, SiGe, SiC or SiO₂, and no other material's, passivant's or step's energy was checked. For GeO₂ on Ge(001), the HSE06 barrier for holes from Ge into amorphous GeO₂, as a mean over its interfaces, is 0.64 eV (16%) under the median of 3 laboratories' measurements, which span 0.9 eV. "], "members": [{"member": "H in a bond of the channel, with the charge +1", "note": "The step is Ge–H + H in a bond of the channel → bare Ge + H₂, in a cell of charge +1. In HSE06 and r²SCAN the program warned that an end may lie above its minimum, which would make the barrier from it too low. In HSE06 the path passes a well of at least 0.83 eV, so it is more than one step, and only one of its tops was climbed. In HSE06 the path dips at least 0.77 eV under its end on that side of the top, so the barrier from that dip is higher. In r²SCAN the path passes a well of at least 0.29 eV, so it is more than one step, and only one of its tops was climbed. In r²SCAN another route's end, with the products placed otherwise, lies 0.29 eV under this one's, so the barrier from there is that much higher.", "HSE06": 0.79, "HISS": 1.02, "r²SCAN": 0.71}, {"member": "a proton on an anion", "note": "The step is Ge–H + H on an anion → bare Ge + H₂, in a cell of charge +1. In r²SCAN the top still has the end's bonds unstretched. They change between other images, where a top of their own wasn't climbed, and could be higher. In r²SCAN another route's start, with the reactants placed otherwise, lies 0.06 eV under this one's, so the barrier from there is that much higher.", "HSE06": 1.48, "HISS": 1.6, "r²SCAN": 1.33}], "agreement": {"margin": 0.05, "all methods": {"on_each_member's_sign": {"agree": 2, "disagree": 0}, "on_each_pair's_order": {"agree": 1, "disagree": 0}}, "HISS against HSE06": {"on_each_member's_sign": {"agree": 2, "disagree": 0}, "on_each_pair's_order": {"agree": 1, "disagree": 0}, "mean_difference": 0.175, "mean_absolute_difference_as_percent_of_the_mean_size": 15.4, "mean_absolute_difference_in_changes_between_members_as_percent_of_their_mean_size": 15.9}, "r²SCAN against HSE06": {"on_each_member's_sign": {"agree": 2, "disagree": 0}, "on_each_pair's_order": {"agree": 1, "disagree": 0}, "mean_difference": -0.115, "mean_absolute_difference_as_percent_of_the_mean_size": 10.1, "mean_absolute_difference_in_changes_between_members_as_percent_of_their_mean_size": 10.1}}}]}